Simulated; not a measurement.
{"material": "A free film of polar orthorhombic (Pca2₁) HfO2 with (111) faces, 3 layers of cations thick, at its crystal's own lattice, with 1 × (F⁻ added on the polarisation's positive face and O replaced by F on its negative one) in the cell", "series": ["A free film of polar orthorhombic (Pca2₁) HfO2 with (111) faces, at its crystal's own lattice, with 1 × (F⁻ added on the polarisation's positive face and O replaced by F on its negative one) in the cell. What changes is the thickness.", "A free film of polar orthorhombic (Pca2₁) HfO2 with (111) faces, 3 layers of cations thick, at its crystal's own lattice. What changes is what cancels the polarisation's bound charge.", "A free film of a compound in the phase polar orthorhombic (Pca2₁) with (111) faces, 3 layers of cations thick, at its crystal's own lattice, with 1 × (F⁻ added on the polarisation's positive face and O replaced by F on its negative one) in the cell. What changes is the compound."], "method": "Plane-wave PAW DFT in VASP 6.6.1, with static nuclei and a 600 eV cutoff, on a neutral periodic film of Hf12O23F2 with 14 Å of vacuum and a dipole correction. It was cut from the crystal's r²SCAN+rVV10 structure (indexed on a cell of 5.225, 5.015 and 5.038 Å at 90.0°, 90.0° and 90.0°), with a face of 7.108 × 7.242 Å at 60.8°. Energies are on a 1×2 k-mesh that is shifted off Γ. Levels are on a 2×2 one with Γ, which can miss a band's edge, and so are HSE06's energies, as differences from r²SCAN+rVV10's. One-shot HSE06 is HSE06's energy and levels on r²SCAN+rVV10's orbitals, without self-consistency. There is no vibrational energy, substrate or electrode. The learned potential PET-MAD, with an electrostatic term of ours, relaxed 768 arrangements of a face on 1 cut of the crystal, with the inside held, and then 31 whole films. It also relaxed 1 start made from the forms that like films take at another thickness or strain, in a smaller cell or in a like compound. With steps from PET-MAD, r²SCAN+rVV10 relaxed 2 structures, and this is the lowest that keeps the phase. The others ended +0.20 eV from it. No larger cell was searched, and no other phase unless this film or a like one fell into it. Every atom was free, with no symmetry. The other functionals' values are single points on that structure and on its crystal's. By our own marks, a film keeps its phase if at most a twentieth of its middle layers' bonds break, as few are new, and as vectors they lie within 0.35 Å of the crystal's on average. A bond that moves by over 1.2 Å counts as broken.", "known_errors": ["We have no measured energy for this sort of ending.", "The crystals' ionisation energies in HSE06, one-shot or self-consistent, against 9 from photoemission on oxides and GaN: 7% off on average (our mark is 10%), and 3 are too large in size; the changes between them are 71% off (mark 50%), and 24 of 27 go the right way. This missed our marks.", "A search with twice the effort, from another seed, found a lower form, by over 0.02 J/m², in 3 of 34 films with an ending or moved ions that keep their phase. The largest gain was 0.09 J/m², or 8% of their mean surface energy.", "The records give the forms so found, but a film with no such start may have missed as much.", "In PBEsol, Quantum ESPRESSO's energies for each area differ from VASP's by 1.1% on average, in 82 of our bare films.", "On average over the 348 of our bare HfO2 films that had both, one-shot HSE06 differs from self-consistent HSE06 by 0.3% in the energy for each area, +0.05 eV (+0.6%) in the ionisation energy and +0.13 eV (+2.5%) in the gap.", "Another code, our DFT code, with its own PAW files, puts the polar, antipolar and tetragonal crystals' r²SCAN+rVV10 energies over the monoclinic's within 2.1 meV per cation of VASP's, and within 3.5%."], "thickness_at_the_crystal's_density_nm": 0.88, "r²SCAN+rVV10_phase": "Of the 53 bonds that its middle has as cut, it has broken 0, and it has made 0 new. As vectors they lie 0.07 Å from the crystal's. The coordination there is 6.8. So it keeps its phase.", "energies": {"about": "The film's energy over that of its crystal and the gases, for the area of its two faces, so it's their mean. The cell takes up 2 HF and gives off 1 H2O, as free molecules at 0 K.", "surface_energy_J_per_m2": {"r²SCAN+rVV10": 1.121, "r²SCAN": 0.886, "PBEsol": 0.852, "LDA": 1.044, "one-shot HSE06": 0.793, "HSE06": 0.789, "spread_as_percent_of_the_main_value": 30}, "the_compound's_usual_phase": "monoclinic (P2₁/c)", "the_film's_energy_over_that_phase's_crystal_and_the_gases_meV_per_cation": {"r²SCAN+rVV10": 568.8, "r²SCAN": 475.7, "PBEsol": 458.3, "LDA": 536.6, "one-shot HSE06": 442.3, "HSE06": 441.2}, "its_own_crystal's_part_of_that_meV_per_cation": {"r²SCAN+rVV10": 44.8, "r²SCAN": 61.7, "PBEsol": 60.0, "LDA": 48.6, "one-shot HSE06": 71.9, "HSE06": 72.4}, "energy_of_the_change_from_the_bare_film_eV": {"for": "each pair of charges", "r²SCAN+rVV10": -3.128, "r²SCAN": -3.035, "PBEsol": -2.765, "LDA": -3.05, "one-shot HSE06": -2.786, "HSE06": -2.779, "methods_agree_on_the_sign": "yes"}}, "r²SCAN+rVV10_stress": {"about": "The film's stress beyond its crystal's, as the mean of its two faces. It's positive where a face would shrink, and x is along the cell's first axis.", "surface_stress_N_per_m": {"xx": 4.14, "yy": 3.26, "xy": 0.1}}, "r²SCAN+rVV10_polarisation": {"the_crystal's_bound_charge_by_formal_charges": "0.91 e on each face of the cell (33 μC/cm²), positive on the bottom", "opposite_charge_of_the_moved_ions_e": 1, "cations'_mean_shift_against_the_anions_along_x_y_and_the_normal_A": {"in_the_crystal": [0.204, -0.114, -0.168], "in_the_film's_middle": [0.199, -0.104, -0.177]}, "about_that_shift": "The film's is the crystal's, plus the mean change in each middle cation's offset from the centre of the 8 anions that are its nearest in the unstrained crystal. ", "that_shift_in_the_middle_along_the_crystal's_as_percent_of_it": 99}, "levels_eV": {"the_top's_vacuum_over_the_bottom's": {"r²SCAN+rVV10": -0.54, "r²SCAN": -0.55, "PBEsol": -0.5, "LDA": -0.49, "HSE06": -0.6}, "about_the_edges": "Against the vacuum beside each face. The film's own edges are its last filled and first empty levels, wherever in the film they lie. The crystal's edges are those of the bulk, placed by the mean potential at the middle layers' cations, so they leave out surface states and confinement.", "the_film's_own_edges": {"r²SCAN+rVV10": {"top": {"ionisation_energy": 7.01, "electron_affinity": 2.38}, "bottom": {"ionisation_energy": 7.55, "electron_affinity": 2.93}, "gap": 4.63}, "one-shot HSE06": {"top": {"ionisation_energy": 7.76, "electron_affinity": 1.9}, "bottom": {"ionisation_energy": 8.31, "electron_affinity": 2.45}, "gap": 5.86}, "HSE06": {"top": {"ionisation_energy": 7.71, "electron_affinity": 1.93}, "bottom": {"ionisation_energy": 8.31, "electron_affinity": 2.54}, "gap": 5.77}}, "the_crystal's_edges": {"r²SCAN+rVV10": {"top": {"ionisation_energy": 7.37, "electron_affinity": 2.39}, "bottom": {"ionisation_energy": 7.92, "electron_affinity": 2.94}, "gap": 4.98}, "one-shot HSE06": {"top": {"ionisation_energy": 8.12, "electron_affinity": 1.89}, "bottom": {"ionisation_energy": 8.67, "electron_affinity": 2.44}, "gap": 6.23}, "HSE06": {"top": {"ionisation_energy": 8.08, "electron_affinity": 1.94}, "bottom": {"ionisation_energy": 8.68, "electron_affinity": 2.55}, "gap": 6.14}}, "change_in_the_crystal's_ionisation_energy_from_the_bare_film_as_the_faces'_mean": {"r²SCAN+rVV10": 0.22, "one-shot HSE06": 0.23, "HSE06": 0.25, "methods_agree_on_the_sign": "yes"}}, "r²SCAN+rVV10_structure": {"about": "Coordinations are Hoppe's effective ones, with their weighted bond lengths. An anion's charge is Bader's, with its hydrogens'. A face's anions are those down to 1.2 Å under its outer layer of cations.", "space_group_within_0.05_A": "P1", "its_cut_leaves_two_like_faces": false, "the_crystal": {"coordination": 6.8, "bond_A": 2.131, "bader_charge_e": 2.67, "anions": ["4 O on 3 cations at 2.10 Å, -1.32 e", "4 O on 4 cations at 2.17 Å, -1.34 e"]}, "layers_of_cations_from_the_top": {"coordination": [5.9, 6.8, 5.9], "bond_A": [2.106, 2.129, 2.111], "bader_charge_e": [2.65, 2.67, 2.66]}, "spacings_between_them_A": [2.926, 2.948], "their_changes_from_the_crystal's_percent": [-0.4, 0.3], "each_face's_anions_and_any_foreign_ones_inside": {"top": ["1 F on 2 cations at 2.16 Å, -0.78 e", "1 O on 2 cations at 1.99 Å, -1.27 e", "4 O on 3 cations at 2.14 Å, -1.33 e", "2 O on 4 cations at 2.17 Å, -1.33 e"], "bottom": ["1 F on 1 cation at 1.94 Å, -0.73 e", "1 O on 2 cations at 1.99 Å, -1.25 e", "4 O on 3 cations at 2.15 Å, -1.33 e", "2 O on 4 cations at 2.17 Å, -1.34 e"]}, "cell_A": [[7.108, 0.0, 0.0], [3.538, 6.319, 0.0], [0.0, 0.0, 22.7]], "fractional_positions": {"F": "0.5750 0.6301 0.6914; 0.5187 0.7159 0.3086", "O": "0.0589 0.3309 0.6771; 0.6302 0.2308 0.6691; 0.1182 0.7007 0.6669; 0.4654 0.0045 0.6483; 0.9910 0.0513 0.6134; 0.4530 0.5487 0.5972; 0.8271 0.6392 0.5965; 0.2521 0.3164 0.5613; 0.7175 0.0180 0.5498; 0.3109 0.9106 0.5440; 0.7958 0.3604 0.5380; 0.1233 0.7047 0.5172; 0.6517 0.7300 0.4825; 0.1146 0.2262 0.4692; 0.4991 0.3166 0.4652; 0.8966 0.0022 0.4346; 0.3638 0.7152 0.4219; 0.9747 0.5892 0.4143; 0.4507 0.0463 0.4087; 0.7763 0.3942 0.3779; 0.3100 0.4047 0.3478; 0.7771 0.9102 0.3403; 0.1145 0.0280 0.3400", "Hf": "0.3019 0.3635 0.6452; 0.3077 0.8372 0.6349; 0.7926 0.9128 0.6346; 0.7938 0.3833 0.6341; 0.9850 0.0406 0.5149; 0.9691 0.5332 0.5113; 0.4637 0.5825 0.5056; 0.4537 0.0713 0.5015; 0.6461 0.7287 0.3829; 0.6269 0.2104 0.3798; 0.1260 0.2655 0.3797; 0.1049 0.7754 0.3714"}}, "run_times": ["a crystal's r²SCAN+rVV10 relaxation in VASP, with steps from PET-MAD (12 atoms): 430 s on 8 vCPUs (AMD EPYC).", "a search of the faces with the learned potential PET-MAD, 5 runs (36 to 37 atoms): 164 to 424 s each on 16 vCPUs (AMD EPYC, Intel Xeon).", "a film's r²SCAN+rVV10 relaxation in VASP, with steps from PET-MAD, 5 runs (36 to 37 atoms): 386 to 663 s each on 16 vCPUs (AMD EPYC, Intel Xeon).", "relaxations with the learned potential PET-MAD, 3 runs (36 to 37 atoms): 28 to 33 s each on 8 vCPUs (AMD EPYC, Intel Xeon).", "a film's single points in VASP, in r²SCAN+rVV10, r²SCAN, PBEsol and the LDA, with Bader's charges by critic2, 2 runs (36 to 37 atoms): 451 to 571 s each on 16 vCPUs (AMD EPYC).", "a film's one-shot HSE06 single point in VASP, after one in r²SCAN+rVV10, 2 runs (36 to 37 atoms): 454 to 492 s each on 16 vCPUs (AMD EPYC).", "a film's HSE06 single point in VASP, after one in r²SCAN+rVV10, 2 runs (36 to 37 atoms): 2,220 to 2,577 s each on 32 vCPUs (AMD EPYC, Intel Xeon).", "a crystal's single points in VASP, in r²SCAN+rVV10, r²SCAN, PBEsol and the LDA, with Bader's charges by critic2, 2 runs (12 atoms): 207 to 257 s each on 8 vCPUs (AMD EPYC).", "a crystal's one-shot HSE06 single point in VASP, after one in r²SCAN+rVV10, 3 runs (12 atoms): 124 to 188 s each on 8 vCPUs (AMD EPYC).", "a crystal's HSE06 single point in VASP, after one in r²SCAN+rVV10, 3 runs (12 atoms): 583 to 1,121 s each on 32 vCPUs (AMD EPYC).", "a crystal's r²SCAN+rVV10 relaxation in VASP, with steps from PET-MAD (12 atoms): 473 s on 16 vCPUs (AMD EPYC).", "a crystal's single points in VASP, in r²SCAN+rVV10, r²SCAN, PBEsol and the LDA, with Bader's charges by critic2 (12 atoms): 176 s on 16 vCPUs (AMD EPYC).", "a molecule's r²SCAN+rVV10 relaxation in VASP, and its single points in the other functionals, 2 runs (2 to 3 atoms): 457 to 496 s each on 16 vCPUs (AMD EPYC)."]}